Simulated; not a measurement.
{"series": "Ions by the loss of Br from HfBr(NMe2)ₙ, in the gas", "what_changes": "the number of NMe2 ligands, n", "about": "These values are gathered from the members' own records, and the series may have further members that aren't given here. A pair of members is compared in the methods that have both. The methods disagree on it if two put it in opposite orders, each by more than any stated margin, and it's otherwise too close to tell if one is within that margin. Signs are counted likewise. A percentage is null where the mean size is within the margin. Agreement between methods doesn't show that they're right.", "quantities": [{"quantity": "the threshold at 0 K of dissociative attachment, with the electron on what is lost, in eV", "methods_and_checks": ["A threshold is the least energy that an electron has to bring for the parts at rest, with no barrier or resonance calculated, and a negative one means that the step gives out energy. Single points in PySCF, in a triple-zeta basis with diffuse functions (quadruple zeta for CCSD(T)), on ωB97X-D3(BJ) structures, with a shared spin–orbit shift and, unless the value is vertical, zero-point energy. A member may never have been made. Each ion has the lowest form that any start reached. Other isomers weren't searched for, and may lie lower. Thresholds of attachment aren't checked against measurements."], "members": [{"member": "e⁻ + HfBr → Hf + Br⁻", "note": "In the reference determinant of B2GP-PLYP-D3(BJ), HfBr is a mixture of spins (⟨S²⟩ is 0.94, against 0.75 for a pure doublet), which makes B2GP-PLYP-D3(BJ) less sure. One determinant may give only part of the spin–orbit lowering of the free Hf, so thresholds that produce it may be too high.", "ωB97M-V": 1.03, "PBE0-D3(BJ)": 1.08, "r²SCAN-D4": 1.09, "B2GP-PLYP-D3(BJ)": 1.17, "CCSD(T)": 1.12}, {"member": "e⁻ + HfBr(NMe2) → Hf(NMe2) + Br⁻", "ωB97M-V": 1.23, "PBE0-D3(BJ)": 1.29, "r²SCAN-D4": 1.34, "B2GP-PLYP-D3(BJ)": 1.41, "CCSD(T)": 1.31}, {"member": "e⁻ + HfBr(NMe2)2 → Hf(NMe2)2 + Br⁻", "ωB97M-V": 1.16, "PBE0-D3(BJ)": 1.39, "r²SCAN-D4": 1.62, "B2GP-PLYP-D3(BJ)": 1.35}, {"member": "e⁻ + HfBr(NMe2)3 → Hf(NMe2)3 + Br⁻", "ωB97M-V": 1.78, "PBE0-D3(BJ)": 1.72, "r²SCAN-D4": 1.7, "B2GP-PLYP-D3(BJ)": 1.89}], "agreement": {"margin": 0.05, "all methods": {"on_each_member's_sign": {"agree": 4, "disagree": 0}, "on_each_pair's_order": {"agree": 5, "disagree": 1}}, "PBE0-D3(BJ) against ωB97M-V": {"on_each_member's_sign": {"agree": 4, "disagree": 0}, "on_each_pair's_order": {"agree": 5, "disagree": 1}, "mean_difference": 0.07, "mean_absolute_difference_as_percent_of_the_mean_size": 7.7, "mean_absolute_difference_in_changes_between_members_as_percent_of_their_mean_size": 37.9}, "r²SCAN-D4 against ωB97M-V": {"on_each_member's_sign": {"agree": 4, "disagree": 0}, "on_each_pair's_order": {"agree": 5, "disagree": 1}, "mean_difference": 0.138, "mean_absolute_difference_as_percent_of_the_mean_size": 13.7, "mean_absolute_difference_in_changes_between_members_as_percent_of_their_mean_size": 72.0}, "B2GP-PLYP-D3(BJ) against ωB97M-V": {"on_each_member's_sign": {"agree": 4, "disagree": 0}, "on_each_pair's_order": {"agree": 6, "disagree": 0}, "mean_difference": 0.155, "mean_absolute_difference_as_percent_of_the_mean_size": 11.9, "mean_absolute_difference_in_changes_between_members_as_percent_of_their_mean_size": 12.1}, "CCSD(T) against ωB97M-V": {"on_each_member's_sign": {"agree": 2, "disagree": 0}, "on_each_pair's_order": {"agree": 1, "disagree": 0}, "mean_difference": 0.085, "mean_absolute_difference_as_percent_of_the_mean_size": 7.5, "mean_absolute_difference_in_changes_between_members_as_percent_of_their_mean_size": 5.0}}}, {"quantity": "the threshold at 0 K of dissociative ionisation, in eV", "methods_and_checks": ["A threshold is the least energy that an electron has to bring for the parts at rest, with no barrier or resonance calculated, and a negative one means that the step gives out energy. Single points in PySCF, in a triple-zeta basis with diffuse functions (quadruple zeta for CCSD(T)), on ωB97X-D3(BJ) structures, with a shared spin–orbit shift and, unless the value is vertical, zero-point energy. A member may never have been made. Each ion has the lowest form that any start reached. Other isomers weren't searched for, and may lie lower. The check that follows covers only the members that are marked as within it. On 16 measured thresholds of dissociative ionisation (of halomethanes, three hydrides and three carbonyls), ωB97M-V is off by a mean of 0.25 eV (2.1%), which passes the limit of 3% that was set beforehand, as do its trends."], "members": [{"member": "e⁻ + HfBr → Hf⁺ + Br + 2 e⁻", "note": "The spin–orbit shift, which is only rough for a transition metal's ions, is 0.28 eV for this value. In the reference determinant of B2GP-PLYP-D3(BJ), HfBr is a mixture of spins (⟨S²⟩ is 0.94, against 0.75 for a pure doublet), which makes B2GP-PLYP-D3(BJ) less sure. Its own record has more doubts.", "ωB97M-V": 10.72, "PBE0-D3(BJ)": 10.91, "r²SCAN-D4": 10.97, "B2GP-PLYP-D3(BJ)": 10.9, "CCSD(T)": 10.81}, {"member": "e⁻ + HfBr(NMe2) → Hf(NMe2)⁺ + Br + 2 e⁻", "note": "In the reference determinant of CCSD(T), Hf(NMe2)⁺ is a mixture of spins (⟨S²⟩ is 0.42, against 0.00 for a pure singlet), which makes CCSD(T) less sure.", "ωB97M-V": 10.35, "PBE0-D3(BJ)": 10.45, "r²SCAN-D4": 10.55, "B2GP-PLYP-D3(BJ)": 10.44, "CCSD(T)": 10.5}, {"member": "e⁻ + HfBr(NMe2)2 → Hf(NMe2)2⁺ + Br + 2 e⁻", "ωB97M-V": 10.26, "PBE0-D3(BJ)": 10.27, "r²SCAN-D4": 10.39, "B2GP-PLYP-D3(BJ)": 10.3}, {"member": "e⁻ + HfBr(NMe2)3 → Hf(NMe2)3⁺ + Br + 2 e⁻", "ωB97M-V": 10.25, "PBE0-D3(BJ)": 10.22, "r²SCAN-D4": 10.27, "B2GP-PLYP-D3(BJ)": 10.29}], "agreement": {"margin": 0.05, "all methods": {"on_each_member's_sign": {"agree": 4, "disagree": 0}, "on_each_pair's_order": {"agree": 5, "disagree": 0, "too_close_to_tell": 1}}, "PBE0-D3(BJ) against ωB97M-V": {"on_each_member's_sign": {"agree": 4, "disagree": 0}, "on_each_pair's_order": {"agree": 5, "disagree": 0, "too_close_to_tell": 1}, "mean_difference": 0.0675, "mean_absolute_difference_as_percent_of_the_mean_size": 0.8, "mean_absolute_difference_in_changes_between_members_as_percent_of_their_mean_size": 50.0}, "r²SCAN-D4 against ωB97M-V": {"on_each_member's_sign": {"agree": 4, "disagree": 0}, "on_each_pair's_order": {"agree": 5, "disagree": 0, "too_close_to_tell": 1}, "mean_difference": 0.15, "mean_absolute_difference_as_percent_of_the_mean_size": 1.4, "mean_absolute_difference_in_changes_between_members_as_percent_of_their_mean_size": 50.7}, "B2GP-PLYP-D3(BJ) against ωB97M-V": {"on_each_member's_sign": {"agree": 4, "disagree": 0}, "on_each_pair's_order": {"agree": 5, "disagree": 0, "too_close_to_tell": 1}, "mean_difference": 0.0875, "mean_absolute_difference_as_percent_of_the_mean_size": 0.8, "mean_absolute_difference_in_changes_between_members_as_percent_of_their_mean_size": 31.3}, "CCSD(T) against ωB97M-V": {"on_each_member's_sign": {"agree": 2, "disagree": 0}, "on_each_pair's_order": {"agree": 1, "disagree": 0}, "mean_difference": 0.12, "mean_absolute_difference_as_percent_of_the_mean_size": 1.1, "mean_absolute_difference_in_changes_between_members_as_percent_of_their_mean_size": 16.2}}}, {"quantity": "the threshold at 0 K of dissociative attachment, with the electron on what remains, in eV", "methods_and_checks": ["A threshold is the least energy that an electron has to bring for the parts at rest, with no barrier or resonance calculated, and a negative one means that the step gives out energy. Single points in PySCF, in a triple-zeta basis with diffuse functions (quadruple zeta for CCSD(T)), on ωB97X-D3(BJ) structures, with a shared spin–orbit shift and, unless the value is vertical, zero-point energy. A member may never have been made. Each ion has the lowest form that any start reached. Other isomers weren't searched for, and may lie lower. Thresholds of attachment aren't checked against measurements."], "members": [{"member": "e⁻ + HfBr(NMe2)2 → Hf(NMe2)2⁻ + Br", "ωB97M-V": 4.48, "PBE0-D3(BJ)": 4.57, "r²SCAN-D4": 4.7, "B2GP-PLYP-D3(BJ)": 4.64}, {"member": "e⁻ + HfBr(NMe2)3 → Hf(NMe2)3⁻ + Br", "ωB97M-V": 4.9, "PBE0-D3(BJ)": 4.88, "r²SCAN-D4": 4.94, "B2GP-PLYP-D3(BJ)": 4.91}], "agreement": {"margin": 0.05, "all methods": {"on_each_member's_sign": {"agree": 2, "disagree": 0}, "on_each_pair's_order": {"agree": 1, "disagree": 0}}, "PBE0-D3(BJ) against ωB97M-V": {"on_each_member's_sign": {"agree": 2, "disagree": 0}, "on_each_pair's_order": {"agree": 1, "disagree": 0}, "mean_difference": 0.035, "mean_absolute_difference_as_percent_of_the_mean_size": 1.2, "mean_absolute_difference_in_changes_between_members_as_percent_of_their_mean_size": 26.2}, "r²SCAN-D4 against ωB97M-V": {"on_each_member's_sign": {"agree": 2, "disagree": 0}, "on_each_pair's_order": {"agree": 1, "disagree": 0}, "mean_difference": 0.13, "mean_absolute_difference_as_percent_of_the_mean_size": 2.8, "mean_absolute_difference_in_changes_between_members_as_percent_of_their_mean_size": 42.9}, "B2GP-PLYP-D3(BJ) against ωB97M-V": {"on_each_member's_sign": {"agree": 2, "disagree": 0}, "on_each_pair's_order": {"agree": 1, "disagree": 0}, "mean_difference": 0.085, "mean_absolute_difference_as_percent_of_the_mean_size": 1.8, "mean_absolute_difference_in_changes_between_members_as_percent_of_their_mean_size": 35.7}}}]}